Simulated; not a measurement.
{"formula": "AuSO4", "space_group": "P-1", "property": "one free layer's structure and bands, and the energy to peel it off the crystal", "method": {"name": "r²SCAN+rVV10, with HSE06 for the gap that is marked so", "program": "dft", "known_error": "In our tests its exfoliation energies lay within the wide scatter of measurements for three crystals and 35% under the one measurement for a fourth, the gaps of 11 monolayers were on average a fifth narrower than tunnelling spectra give on a substrate (which itself narrows them), and the ionisation energies of three dichalcogenides were within 0.15 eV of the usual values on a substrate, so that with the narrow gaps their affinities came out 0.4 to 0.6 eV too large, while wide-gap BN's ionisation energy was 1.5 eV too small. Those tests were all without HSE06."}, "notes": ["Energies are for each Å² that the layer has in the crystal.", "Here k is in the reciprocal vectors of the layer's cell.", "The layer's other figures leave out spin–orbit coupling.", "The layer was relaxed with about 14 Å of vacuum between its images, keeping its symmetry, and wasn't tested for distortions or unstable vibrations.", "The space group and the ground state are the bulk crystal's, as are the sizes of the errors in the later notes, though their warnings about the method hold for the layer too."], "caution": "Some of these results are doubtful; see the notes after them.", "structure": {"free_layer": {"layer_group_in_its_standard_setting": "p-1", "cell": {"a": 4.755, "b": 7.713, "gamma": 105.03}, "columns": ["element", "x", "y", "height_Å"], "atoms": [["Au", 0.0, 0.0, 0.0], ["Au", 0.5, 0.5, 0.0], ["S", 0.0811, 0.6763, -1.507], ["S", 0.9189, 0.3237, 1.507], ["O", 0.1776, 0.7546, -2.76], ["O", 0.7488, 0.6148, -1.541], ["O", 0.1701, 0.5031, -1.223], ["O", 0.1799, 0.792, -0.305], ["O", 0.8201, 0.208, 0.305], ["O", 0.8299, 0.4969, 1.223], ["O", 0.2512, 0.3852, 1.541], ["O", 0.8224, 0.2454, 2.76]], "relaxed_in": "r²SCAN+rVV10"}, "bulk_crystal": {"cell": {"a": 4.756, "b": 4.938, "c": 8.266, "alpha": 72.98, "beta": 73.05, "gamma": 68.97}, "sites": [["Au", "1a", 0, 0, 0], ["Au", "1h", 0.5, 0.5, 0.5], ["S", "2i", 0.1636, 0.4146, 0.2627], ["O", "2i", 0.1271, 0.736, 0.2266], ["O", "2i", 0.1486, 0.6412, 0.6918], ["O", "2i", 0.2821, 0.2832, 0.431], ["O", "2i", 0.3495, 0.2614, 0.1277]], "relaxed_in": "r²SCAN+rVV10", "starting_structure": "a calculated one from the Alexandria database"}}, "values": {"exfoliation_energy_meV_per_Å2": null, "layer_band_gap_eV": null, "layer_spacing_in_the_crystal_Å": 4.31, "shortest_contact_between_layers_Å": 2.89}, "ground_state": {"method": "r²SCAN+rVV10", "program": "dft", "energy_above_hull_meV_per_atom": 61, "magnetic_order": "none"}, "notes_on_the_results": {"notes": ["The state of the free layer is in doubt, since its cell was still changing at our limit on its steps. So the relaxed layer's figures are unreliable, and none is given as a value. Its structure is given as its runs left it.", "The layer's gap comes out indirect, with its valence top at k = (0.5, −0.5) and its conduction bottom at a point near k = (0.38, 0), but by under 0.1 eV, too little for the method to settle.", "In HSE06, by the DFT code, at the same positions and without spin–orbit coupling, the layer's gap is 2.49 eV, direct or nearly so. The crystal's gap in HSE06 is 1.20 eV.", "In the DFT code's r²SCAN+rVV10, the layer's gap is 1.37 eV with spin–orbit coupling and 1.59 eV without.", "The shortest contact between the crystal's layers is Au–O, which may be partly a chemical bond, unlike those in the van der Waals crystals of our tests.", "The remaining notes are on the crystal's structure and ground state.", "The crystal lies 61 meV per atom above another structure of this formula, a measured one (COD 1510264) in space group Pbca.", "In r²SCAN+rVV10, a gap as narrow as this crystal's is often half the real one, or less."]}, "run_times": {"this_property": ["r²SCAN+rVV10 single point, 8 runs (12 atoms): from 7 s (28 k-points, cell with vacuum) to 13 s (252 k-points) on 16 vCPUs (AMD EPYC), summing to 86 s.", "r²SCAN+rVV10 single point, 2 runs (12 atoms, cell with vacuum): 13 s (15 k-points) and 15 s (12 k-points) on 4 vCPUs (AMD EPYC).", "r²SCAN+rVV10 relaxation in a fixed cell, 12 runs (12 atoms, 28 k-points, cell with vacuum): from 12 s (5 steps) to 16 s (8 steps) on 16 vCPUs (AMD EPYC), summing to 2.9 min.", "r²SCAN+rVV10 single point with band energies, 4 runs (12 atoms, 15 k-points, cell with vacuum): from 13 s (bands at 47 k-points) to 16 s (bands at 80 k-points) on 16 vCPUs (AMD EPYC), summing to 58 s.", "HSE06 single point with band energies (12 atoms, 18 k-points, bands at 4 k-points): 26 s on 32 vCPUs (AMD EPYC).", "HSE06 single point with band energies (12 atoms, 90 k-points, bands at 5 k-points): 24 s on 16 vCPUs (AMD EPYC).", "r²SCAN+rVV10+SOC single point with band energies, 2 runs (12 atoms, 12 k-points, cell with vacuum): 15 s (bands at 14 k-points) and 19 s (with a search for the band edges over many further k-points) on 16 vCPUs (AMD EPYC).", "Together these used 1.9 vCPU-hours."]}}